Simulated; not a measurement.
{"step": "Ir(EtCp)(chd)* → Ir(cyclo[C(CHCH3)CHCHCHCH])(chd)* + H*", "covered_by": "NH*, 6 in the cell, or 3.7 a nm²", "abbreviations": {"EtCp": "ethylcyclopentadienyl, C7H9", "chd": "1,3-cyclohexadiene, C6H8"}, "face": "Ir(111)", "about": "Part of a network of reactions for the thermal atomic layer deposition of Ir on itself. The slab was cut from the crystal at rev-vdW-DF2's lattice (a = 3.859 Å), and is 11.1 Å thick, with its lowest 67% of atoms held. In rev-vdW-DF2's tests of this slab with Cl, CO and an adatom, a finer k-mesh than the energies' moved an energy of adsorption by up to 0.02 eV (1.0%), a wider cell (where the site was the same) by 0.05 eV (2.3%), and more held layers by 0.06 eV (2.9%), where the percentages are of those energies' mean size.", "method": "Plane-wave PAW DFT in our DFT code. rev-vdW-DF2 made the structures and vibrations, from starts that learned potentials proposed, and r²SCAN+rVV10, optB88-vdW and RPBE are single points on those structures. optB88-vdW is close kin to rev-vdW-DF2, so their agreement shows little. RPBE has no dispersion, so it binds large fragments too weakly, to the slab and to each other. A star marks what is adsorbed. Energies are electronic, with no zero-point energy unless they say so. PET-MAD ran with D3 dispersion. The slab is Ir150, with its lowest 100 atoms held, in a cell of 1.61 nm² by 32.5 Å, with a dipole correction. Its k-mesh is 2×2 shifted for structures and 3×3 shifted for energies, which are extrapolated from a Gaussian smearing of 0.2 eV. Each energy had a search for lower electronic states. rev-vdW-DF2's also tested for a magnet, and the other methods have spin only where it found one. In a bond or a structure the slab's atoms are marked (s) and the layer's (l), and z is from the slab's highest atom under the layer alone. Atoms count as bonded within 1.22 times the sum of their covalent radii plus 0.1 Å, and hollows of different stacking aren't told apart. Wavenumbers are with the slab held still, so by the reduced mass the stretch of a bond to one of its atoms is too low, by up to about half where that atom is much the lighter. The layer is held still too, so the stretch of a heavy atom's bond to one of its light atoms can be several times too low. The layer's copies are spectators, and whatever the equation names is added to them. Every structure has that same count, which stay whole on the slab but are arranged anew, and its energy is taken against the layer alone, as its own search arranged it, which needn't be the lowest way. What is added can squeeze the spectators into the rest of a small cell, which can cost more than on a wide face at this coverage. Only a metal atom that is added, bare or in a complex, may bond to spectators, and not if one of its ligands is their like. Any other bond to one counts as another species, and so as another step. Whether such a layer would form, or last at a process's temperature, isn't tested here. Each reactant and product is at its lowest found, in a cell of its own with the whole layer. But Ir(EtCp)(chd)* was sought by landing the free molecule, so a lower form may lie behind a barrier. A path may pass through such a form, and the values still count from the given one.", "the_layer_alone_in_rev-vdW-DF2": {"copies_by_their_bonds": {"N to 3 Ir": 6}}, "search": "The learned potential PET-MAD began 18 scans and 40 guesses with the bonds half made, tried tops in 80 further arrangements of the spectators, and refined the lowest. DFT tried 3 of its lowest paths, and a lower one may exist. Moves between sites, of the spectators too, are taken to be faster than the step.", "known_errors": ["Against 15 barriers of small molecules on Ru, Rh, Ir and NiAl, derived from measurements (three are those of functionals that match molecular beams, one of them RPBE), the mean absolute error was 0.41 eV (46% of the mean size) in rev-vdW-DF2, 0.50 (55%) in r²SCAN+rVV10, 0.35 (39%) in optB88-vdW and 0.16 (18%) in RPBE. On average rev-vdW-DF2 put the 7 from the gas 0.56 eV (77%) too low, the 5 splittings on the surface 0.29 eV (31%) too low and the 3 recombinations 0.28 eV (22%) too high. In rev-vdW-DF2, 29 differences between them of over 0.2 eV (0.87 on average) were 58% off, and 86% had the right sign. So rev-vdW-DF2 missed our pass mark (0.2 eV and 25%, with differences under 50% off and 85% right in sign). RPBE met it. Trends between faces are barely tested. No measured case had a halogen, a precursor or a large ligand, or was on Mo or a silicide.", "In all 26 whole reactions that were checked against tabulated enthalpies (of metal halides, carbonyls and RuO₄), all four methods put the way from the gaseous precursor to the film too far uphill, by a mean 1.6 to 1.9 eV a molecule (47% to 57% of the mean size). Their spread doesn't show this error, and how it's shared among the steps is unknown.", "That check is of clean faces. Among spectators only two values were checked, water's binding among O on Ru and CO's barrier to burning among O on Rh (with 0.44 of a layer, against the measured 0.5), and the mean absolute error was 0.18 eV (20% of the mean size) in rev-vdW-DF2, 0.33 (37%) in r²SCAN+rVV10, 0.18 (21%) in optB88-vdW and 0.27 (30%) in RPBE. These are too few for a pass.", "A lower arrangement may exist. A fragment that is no step's reactant has seldom had such a start.", "Of 161 random states and tops on covered faces, a search twice as long from another seed found one lower by over 0.1 eV for 29 (18%), by 1.12 eV at most, and only a higher one for 25. It found one for 1 of the 2 that had none.", "In 14 random cases with no spin in the narrower cells, VASP's r²SCAN+rVV10 gave the saddles' heights over their two ends within 0.008 eV of this program's on average (1.0% of their mean size), and 0.04 eV at worst."], "outcome": "The top is a saddle that was converged on DFT's forces, with a negative curvature along its mode. DFT relaxations from its two sides gave the structures before and after it. Those could stop at 0.05 eV/Å, so either may be a shelf and no true minimum.", "top_above_the_reactants_eV": {"covered": {"rev-vdW-DF2": 1.18, "r²SCAN+rVV10": 1.05, "optB88-vdW": 1.34, "RPBE": 1.85, "range": "0.80 eV, 59% of their mean size (0.29 eV without RPBE)"}, "clean": {"rev-vdW-DF2": 0.61, "r²SCAN+rVV10": 0.62, "optB88-vdW": 0.73, "RPBE": 0.77}}, "top_above_the_free_molecule_eV": {"covered": {"rev-vdW-DF2": 0.24, "r²SCAN+rVV10": -0.12, "optB88-vdW": 0.19, "RPBE": 2.1, "range": "2.22 eV, 335% of their mean size (0.36 eV without RPBE)", "signs": "differ"}, "clean": {"rev-vdW-DF2": -0.68, "r²SCAN+rVV10": -1.09, "optB88-vdW": -0.66, "RPBE": 1.32}}, "rise_of_the_top_from_the_clean_face_eV": {"rev-vdW-DF2": 0.92, "r²SCAN+rVV10": 0.97, "optB88-vdW": 0.86, "RPBE": 0.78, "range": "0.19 eV, 22% of their mean size (0.11 eV without RPBE)", "signs": "agree"}, "rates": {"about": "By transition-state theory, at kT/h over the highest in free energy of the top and the two sides, with no tunnelling, diffusion or count of equivalent paths. Where two fragments meet, a constant is per site, and is to be multiplied by both coverages. The adsorbate's atoms vibrate harmonically on a rigid slab, with imaginary modes and those under 50 cm⁻¹ raised to that, which understates the entropy of what is loosely bound. They leave out the layer's own vibrations and the entropy of its arrangements. The products apart have no energy here, so no rise to them is counted.", "°C": [200, 300, 400], "forward": {"rev-vdW-DF2_zero_point_change_to_the_top_eV": -0.19, "rev-vdW-DF2_prefactor_over_the_top_at_300_°C_per_s": "3.2e+12", "log10_rate_constant_per_s": {"rev-vdW-DF2": [1.8, 3.7, 5.1], "r²SCAN+rVV10": [3.2, 4.9, 6.1], "optB88-vdW": [0.1, 2.4, 4.0], "RPBE": [-5.3, -2.1, 0.1], "range": [8.5, 7.0, 6.0], "range_without_RPBE": [3.1, 2.5, 2.1]}}, "from_the_gas": {"about": "Of an ideal gas that is trapped at every collision, and then either leaves or takes this step, on 15 sites a nm². It assumes a free way to where the path begins, which may be a ready hole in the layer, so the real chance may be orders of magnitude lower.", "collisions_per_site_and_s_at_10_Pa": [4200.0, 3800.0, 3500.0], "log10_chance_per_collision_if_the_way_in_is_free": {"rev-vdW-DF2": [-6.8, -6.4, -6.1], "r²SCAN+rVV10": [-2.9, -3.2, -3.4], "optB88-vdW": [-6.2, -5.9, -5.7], "RPBE": [-26.5, -22.7, -20.0], "range": [23.6, 19.5, 16.6], "range_without_RPBE": [3.9, 3.2, 2.7]}}}, "in_rev-vdW-DF2": {"apart": {"Ir(EtCp)(chd)*": "it lies clear of the slab"}, "along_the_path": {"before": {"eV_against_the_top_on_the_structures_mesh": -0.86, "parting_C6–H8_Å": 1.12, "bonded": "no bond to the slab"}, "top": {"eV_against_the_top_on_the_structures_mesh": 0.0, "parting_C6–H8_Å": 1.5, "bonded": "C to 1 Ir; H to 1 Ir"}, "after": {"eV_against_the_top_on_the_structures_mesh": -0.59, "parting_C6–H8_Å": 2.37, "bonded": "C to 1 Ir; H to 3 Ir"}}, "at_the_top": {"bonds_to_the_slab_Å": {"C6–Ir(s)": [2.46], "H8–Ir(s)": [1.66]}, "own_bonds_Å": {"C2–C6": 1.52, "Ir1–C9": 2.25, "C6–C9": 1.48, "Ir1–C10": 2.31, "C9–C10": 1.45, "Ir1–C12": 2.26, "C10–C12": 1.43, "Ir1–C14": 2.19, "C12–C14": 1.43, "Ir1–C16": 2.24, "C9–C16": 1.44, "C14–C16": 1.45, "Ir1–C18": 2.13, "Ir1–C20": 2.13, "C18–C20": 1.44, "Ir1–C22": 2.14, "C20–C22": 1.45, "C22–C24": 1.52, "C24–C27": 1.54, "Ir1–C30": 2.16, "C18–C30": 1.44, "C27–C30": 1.52}, "bader_charge_e": 0.09, "bader_charges_e": {"Ir1": 0.49, "C2": 0.03, "C6": -0.06, "C9": -0.06, "C10": -0.12, "C12": -0.07, "C14": -0.1, "C16": -0.13, "C18": -0.11, "C20": -0.11, "C22": -0.07, "C24": 0.06, "C27": 0.06, "C30": -0.09}, "work_function_eV": {"the_layer_alone": 4.24, "with_it": 3.79}, "wavenumbers_cm-1": "881i 23 29 39 49 56 67 87 119 134 157 188 206 216 248 291 320 335 385 401 403 422 442 467 510 522 578 588 621 629 752 780 788 797 807 830 838 852 853 862 877 884 927 947 987 991 996 1004 1012 1024 1035 1044 1055 1090 1116 1120 1164 1178 1213 1222 1239 1279 1294 1308 1331 1341 1353 1366 1378 1394 1402 1411 1428 1432 1434 1450 1877 2897 2911 2917 2937 2948 2968 3004 3020 3021 3027 3074 3087 3135 3143 3163 3167", "to_the_nearest_spectators_Å": ["H5–H(l) 2.25", "H13–H(l) 2.30", "H17–H(l) 2.32"], "structure_Å": "Ir1 0.00 0.00 4.73; C2 3.27 -0.86 3.15; H3 3.59 0.10 2.73; H4 3.09 -0.74 4.23; H5 4.09 -1.58 2.99; C6 2.00 -1.37 2.49; H7 1.76 -2.38 2.86; H8 2.46 -2.21 1.34; C9 0.79 -0.54 2.69; C10 -0.57 -1.03 2.74; H11 -0.86 -2.07 2.71; C12 -1.44 0.09 2.99; H13 -2.52 0.04 3.08; C14 -0.64 1.27 3.06; H15 -1.01 2.29 3.16; C16 0.74 0.90 2.82; H17 1.58 1.58 2.80; C18 -0.21 -1.13 6.52; H19 -0.78 -2.05 6.54; C20 -0.83 0.16 6.68; H21 -1.91 0.26 6.83; C22 0.07 1.26 6.45; H23 -0.41 2.25 6.35; C24 1.44 1.28 7.09; H25 2.06 2.04 6.58; H26 1.37 1.61 8.14; C27 2.09 -0.11 6.98; H28 3.08 -0.04 6.49; H29 2.28 -0.54 7.99; C30 1.19 -1.04 6.19; H31 1.66 -1.98 5.87; Ir(s) 2.13 -1.23 0.04; H(l) 6.17 -2.07 2.28; H(l) -4.62 -0.42 2.27; H(l) 3.53 2.73 2.26"}}, "notes": ["Ir(EtCp)(chd)* is bound differently on the clean face (C to 1 Ir), so the two faces' values are of unlike states.", "In RPBE the reactant lies above the free molecule at this structure, so barriers and rates from that state mean little there."], "doubts": ["The barrier to getting through the layer from the gas has no estimate here, and may be what limits this step."], "run_times": ["a search for a fragment's layers with the learned potential PET-MAD (200 atoms): 5,851 s on 16 vCPUs (AMD EPYC).", "anneals by molecular dynamics, and relaxations with a learned potential, and not DFT (162 atoms): 202 s on one shared H100.", "relaxations with a learned potential, and not DFT (162 atoms): 1 s on one shared H100.", "rev-vdW-DF2 relaxation of a slab in our DFT code, 5 runs (162 atoms): 201 to 295 s each on 16 vCPUs (AMD EPYC).", "a run of our DFT code that needed more memory, 3 runs (162 to 193 atoms): 321 to 349 s each on 16 vCPUs (AMD EPYC).", "rev-vdW-DF2 single point on a slab in our DFT code, with a search for lower electronic states, 3 runs (162 to 193 atoms): 862 to 1,020 s each on 32 vCPUs (AMD EPYC).", "a search for a fragment's poses with the learned potential PET-MAD (181 atoms): 1,815 s on 16 vCPUs (AMD EPYC).", "a search for a step's saddles with the learned potential PET-MAD, 2 runs (181 to 193 atoms): 2,364 to 6,733 s each on 16 vCPUs (AMD EPYC, Intel Xeon).", "a search for a fragment's poses among spectators with the learned potential PET-MAD (193 atoms): 760 s on 16 vCPUs (AMD EPYC).", "rev-vdW-DF2 search for a saddle and its ends in our DFT code, with the learned potential PET-MAD choosing the steps (193 atoms): 4,339 s on 16 vCPUs (AMD EPYC).", "r²SCAN+rVV10 single point on a slab in our DFT code, with a search for lower electronic states, 2 runs (162 to 193 atoms): 1,064 to 1,552 s each on 16 vCPUs (AMD EPYC, Intel Xeon).", "optB88-vdW single point on a slab in our DFT code, with a search for lower electronic states, 2 runs (162 to 193 atoms): 295 to 404 s each on 16 vCPUs (AMD EPYC, Intel Xeon).", "RPBE single point on a slab in our DFT code, with a search for lower electronic states, 2 runs (162 to 193 atoms): 247 to 390 s each on 16 vCPUs (AMD EPYC, Intel Xeon).", "rev-vdW-DF2 single point on a slab in our DFT code, with a search for lower electronic states (162 atoms): 137 s on 16 vCPUs (AMD EPYC).", "rev-vdW-DF2 force constants of an adsorbate by finite differences in our DFT code, 6 runs (193 atoms): 2,443 to 3,800 s each on 16 vCPUs (AMD EPYC, Intel Xeon)."]}